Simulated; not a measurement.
{"film": "amorphous In–Ga oxide (In:Ga = 1:2)", "defect": "one Cl in place of an O", "series": "Cl atoms in place of O in amorphous In–Ga oxide (In:Ga = 1:2), from site to site", "method": "Plane-wave PAW DFT in our DFT code, at the one k-point (¼, ¼, ¼) and at the film's own fixed lattice. r²SCAN found the structures, with the middle of a smooth cutoff at 330 eV in the searches and then at 540 eV. HSE06, DD-PBE0 and HISS are single points at those structures, at 510 eV. DD-PBE0 has 1/ε∞ = 0.284 of exact exchange, by the film's calculated ε∞, and HISS is a double range-separated hybrid. An even number of electrons was relaxed without spin, and then tested for a lower magnetic state in r²SCAN, but not in the hybrids. \"HSE06, relaxed\" is no single point, but has each structure converged again in HSE06. At each charge DFT relaxed starting structures about the site. Where a first round of those gave a form of the wanted sort, with an even number of electrons, a learned potential proposed more. The lowest form of that sort was taken, which needn't be the lowest in the cell. Where hops were searched, it then settled, step by step, into any lower minimum that it reaches with its charge kept, either over less than 0.2 eV or, if that minimum is no hop away, by a way no higher than its lowest hop. The film wasn't annealed about it. At +1 it's the ion Cl⁻ at the chosen O's site, or within 2.5 Å of it. At −1, r²SCAN searched for a form that traps two further electrons on metals, of which one lies within 4.2 Å of that site or of the ion. Where there is none, or the level (+1/−1) lies over the conduction edge, it's a shallow donor as far as this search shows, and any such trap is at most metastable. Its starts had the ion at or beside its site, so that form and level are for an ion that has had no time to diffuse away. Parting into a neutral vacancy and a distant ion is often lower, and is estimated apart, where both were calculated. That adds the vacancy's formation energy to that of the added ion that is its cell's lowest in r²SCAN, with no interaction or barrier. Charge 0 wasn't searched, since all three traps of one electron that we tested gave it to the band in a larger cell. A formation energy has the Fermi level at the same method's conduction edge, counts Cl from ½Cl₂ and O from ½O₂ at rest, and has Kumagai and Oba's correction for a charge's images. A level (q/q′) is the Fermi level at which those charges' lowest forms tie. Unless they say otherwise, levels are counted from the same method's conduction edge in the perfect cell, with its atoms at rest, so a positive one is in the band. The valence edge is that cell's highest filled level, and a level under it means that the holes would rather be in the band. Two charges' forms may lie at different places, and what is calculated from both then includes the energy of that move. The edges are from a 2×2×2 mesh through Γ. Electrons that spread over more than a quarter of the atoms are the band's, and give no value. Atoms' charges and spins, lengths and harmonic wavenumbers are r²SCAN's, the last with all but the defect's own atoms held. A free energy adds the ideal gases, those atoms' modes and an O₂'s spin states, less the chosen O's three modes for each O of the film that those atoms include or replace, and no other change in the film's vibrations or edges. To see whether the glass itself had relaxed, each of r²SCAN's forms was undone and relaxed, which can miss a gain. A form one hop away wasn't, and may include one. It's the end of a hop that was recorded, and others may end lower. In, Ga and Zn count as bonded to O, F or N within 2.65, 2.35 and 2.5 Å, and to Cl within 0.35 more. Two anions are bonded within 2.1 Å, or 2.3 with Cl. A metal's count of O leaves out an added O₂. Its bond to O is broken or made if it passes that length by 0.15 Å on both sides. Coordinates are in Å from the middle of the defect's anions, or from the O that has most of a lone hole, as are a form's distances to the chosen site and to other forms. The film's change leaves out any atom that is added or taken out, with its bonds.", "film's_making": "The film is modelled by 8 cubic, periodic and stoichiometric cells of 180 atoms, with no surface and no hydrogen of their own. A learned potential cooled each from a melt, at 10 K/ps from 1,900 to 700 K, at no pressure. r²SCAN relaxed the cells to zero pressure, though a cube keeps a shear stress of about 1 GPa, and aged them: it put a vacancy (neutral, and +2) or a proton at each O, or a hydride beside each metal atom, relaxed, undid that and relaxed again, and kept any form that was over 0.04 eV lower with no O–O or metal–metal bond. A wider search can still find lower ones. A sputtered or ALD film isn't made so, and its structure may differ.", "known_errors": "At 30 sites of ten such defects in three compositions, r²SCAN's search was repeated with up to twice the starts and other random shakes. Of their 55 forms, 51 kept their energy within 0.05 eV. The other four differed by 0.3 to 0.5 eV (20 to 35% of r²SCAN's mean gap), two each way, so a search can miss a lower form. The two that fell were among the five traps beside F or Cl, so the level (+1/−1) may well be too high, there by 0.15 eV. In cells four times as large, relaxed again in r²SCAN at the lower cutoff and with no new search, 55 formation energies moved by 0.13 eV, and 39 levels by 0.12 (root mean squares; both about 9% of that gap). Those of charged added O, of two holes and of two trapped electrons moved by up to 0.5. At the same structures, 16 r²SCAN levels differed in VASP by 0.04 eV, and 47 formation energies by 0.08 (root mean squares; 3 and 6% of that gap). At 15 sites this defect's formation energy at +1 was higher there, by 0.13 eV (9%) on average, for a reason that we haven't traced. From each method's conduction edge, 27 two-electron levels of added O, and of N, F or Cl in an O's place, lay on average 0.60 eV higher in r²SCAN than in the RPA with G₀W₀'s edge, and 0.42 higher in HSE06 (20 and 14% of G₀W₀'s gap). DD-PBE0's and HISS's differed from the RPA's by 2 and 4% of it (root mean squares).", "lab_check": "No energy or level of this defect in an amorphous film was compared with a measurement, so those and their trends with composition are unchecked. In crystals, the enthalpies of making ZnCl₂, GaCl₃ and InCl₃ from their metals' oxides and Cl₂, with O₂ given off, were compared with measured ones, at 298 K and with r²SCAN's harmonic modes. HSE06's were 0.06 eV off for each Cl (a root mean square; 25% of these small enthalpies), within our bar of 0.2 eV, r²SCAN's 28%, DD-PBE0's 24% and HISS's 9%. HSE06's changes between metals were off by 12% of the measured changes, within our bar of 50%. None has dispersion, which would lower these open crystals, so errors may cancel there. HSE06's gap of amorphous InGaZnO₄ is 21% under measured ones, and DD-PBE0's and HISS's are 8 to 9% over.", "cell": {"atoms": "In24 Ga48 O108", "side_Å": 13.1, "film's_density_g/cm³": 5.82}, "site": "cell 2, site 166 (Ga4), an O that was chosen at random, apart from its cell's others", "that_O_in_the_perfect_film": {"its_metals_(and_how_many_O_each_has)": "Ga at 1.88 Å (4 O), Ga at 1.94 Å (5 O), Ga at 2.03 Å (5 O), Ga at 2.07 Å (6 O)", "Bader_charge_e": -1.35, "electron's_potential_energy_over_the_mean_at_O_eV": -0.09, "atoms_within_3.5_Å_of_it_xyz": "O 0.00 0.00 0.00; Ga 0.54 1.77 0.29; Ga -1.21 0.42 -1.45; Ga -0.05 -0.99 1.77; Ga 0.87 -1.63 -0.93; O -0.94 -1.43 -1.75; O -0.53 2.23 -1.19; O 0.60 -2.42 0.76; O 1.26 0.39 2.25; O -1.87 -0.87 2.03; O 2.31 1.73 -0.21; O -0.40 2.43 1.70; O 1.48 -0.20 -2.60; O 2.79 -1.22 -0.38; O -2.94 0.50 -0.75; Ga -3.12 0.09 1.07; Ga 3.28 0.33 0.50"}, "cell's_gap_eV": {"r²SCAN": 1.99, "HSE06": 3.05, "DD-PBE0": 4.08, "HISS": 4.0, "HSE06, relaxed": 3.09}, "calculated_static_permittivity_in_the_correction": 12.8, "charges": [{"charge": "+1", "starting_structures": "44", "it_is": "a chloride ion", "its_anions": [{"atom": "Cl", "its_metals_(and_how_many_O_each_has)": "Ga at 2.25 Å (3 O), Ga at 2.39 Å (4 O)", "Bader_charge_e": -0.66}], "from_the_chosen_site_Å": 0.77, "film's_change": {"furthest_move": "O by 1.70 Å", "move_over_0.5_Å": "15 O, 6 In and 5 Ga", "bonds_broken": "7 In–O and 5 Ga–O", "bonds_made": "6 In–O and 8 Ga–O"}, "atoms_within_3.5_Å_xyz": "Cl 0.00 0.00 0.00; Ga 0.62 2.05 0.70; Ga -1.88 -0.65 -1.32; O -0.84 -2.22 -1.10; Ga 0.84 -2.64 -0.36; O -0.47 1.97 2.15; O 2.40 1.50 0.92; O -1.29 0.64 -2.63; O 0.92 -0.35 2.84; Ga -0.36 -1.72 2.57; O 2.51 -1.89 0.08; O 0.17 3.06 -0.75; Ga 3.06 -0.29 0.85; O -3.30 -0.13 -0.27; O 0.35 -2.99 1.40; O 1.70 -0.89 -2.80", "its_own_atoms'_wavenumbers_cm⁻¹": [362, 210, 101], "formation_energy_eV": {"r²SCAN": 2.68, "HSE06": 3.02, "DD-PBE0": 3.48, "HISS": 3.59, "HSE06, relaxed": 3.06}, "of_which_the_images'_correction_in_r²SCAN_eV": 0.08, "to_add_for_a_free_energy_eV": {"against": "1 bar of Cl₂ and 0.2 bar of O₂"}}, {"charge": "−1", "starting_structures": "47, of which 30 shared their charge with a band, or had no bond to hold it", "it_is": "a chloride ion, with two electrons trapped near it", "its_anions": [{"atom": "Cl", "its_metals_(and_how_many_O_each_has)": "Ga at 2.36 Å (3 O), Ga at 2.38 Å (2 O), Ga at 2.50 Å (5 O)", "Bader_charge_e": -0.67}], "trapped_electrons": {"of_the_highest_filled_level": "Ga with 2 O has 19% (and gains 0.74 e), Ga with 3 O has 17% (and gains 0.55 e)", "closest_of_those_metals": "Ga–Ga at 2.33 Å, against 3.18 in the perfect film"}, "from_the_chosen_site_Å": 0.58, "film's_change": {"furthest_move": "O by 1.72 Å", "move_over_0.5_Å": "9 O, 3 In and 3 Ga", "bonds_broken": "4 In–O and 4 Ga–O", "bonds_made": "5 In–O and 2 Ga–O"}, "atoms_within_3.5_Å_xyz": "Cl 0.00 0.00 0.00; Ga 1.12 2.05 0.36; Ga -2.11 -0.83 -0.73; Ga 1.02 -2.14 -0.81; O -0.94 -2.11 -1.44; Ga 0.01 -1.60 2.27; O 0.10 2.17 1.84; O 1.63 -0.72 -2.34; O 1.29 -0.27 2.65; O 2.73 1.19 0.11; O 0.62 -2.78 0.95; O -2.03 2.43 -0.39; O 0.90 2.79 -1.28; O -0.82 1.22 -3.05; Ga -3.07 -0.54 1.38; O -1.79 -1.45 2.53; O 2.91 -1.83 -0.16", "its_own_atoms'_wavenumbers_cm⁻¹": [337, 209, 162], "trapped_electrons'_Kohn–Sham_level_from_the_conduction_edge_eV": {"r²SCAN": -1.27, "HSE06": -2.03, "DD-PBE0": -2.99, "HISS": -2.76, "HSE06, relaxed": -2.03}, "formation_energy_eV": {"r²SCAN": 4.43, "HSE06": 4.41, "DD-PBE0": 4.04, "HISS": 4.39, "HSE06, relaxed": 4.39}, "of_which_the_images'_correction_in_r²SCAN_eV": 0.09, "to_add_for_a_free_energy_eV": {"against": "1 bar of Cl₂ and 0.2 bar of O₂"}}], "between_the_charges'_forms_in_r²SCAN_Å": {"+1 and −1": 0.4}, "levels_from_the_conduction_edge_eV": {"(+1/−1)": {"r²SCAN": 0.87, "HSE06": 0.7, "DD-PBE0": 0.28, "HISS": 0.4, "HSE06, relaxed": 0.66}}, "stablest_of_these_charges_at_the_conduction_edge,_before_any_hop": {"r²SCAN": "+1", "HSE06": "+1", "DD-PBE0": "+1", "HISS": "+1", "HSE06, relaxed": "+1"}, "those_methods_agree_on_it": true, "formation_energy_of_this_site's_bare_vacancy,_before_any_settling_elsewhere,_by_charge_eV": {"+2": {"r²SCAN": 3.78, "HSE06": 3.95, "DD-PBE0": 4.86, "HISS": 4.88, "HSE06, relaxed": 3.99}, "0": {"r²SCAN": 3.73, "HSE06": 3.64, "DD-PBE0": 3.73, "HISS": 4.07, "HSE06, relaxed": 3.64}}, "energy_of_filling_it_from_½Cl₂,_with_electrons_at_the_conduction_edge_eV": {"from charge 0 to +1": {"r²SCAN": -1.04, "HSE06": -0.62, "DD-PBE0": -0.25, "HISS": -0.48, "HSE06, relaxed": -0.58}, "from charge +2 to +1": {"r²SCAN": -1.1, "HSE06": -0.93, "DD-PBE0": -1.38, "HISS": -1.29, "HSE06, relaxed": -0.94}}, "if_it_parts_into_that_vacancy_and_a_distant_ion": {"added_ions_compared_in_this_cell": 1, "formation_energy_of_the_lowest_at_−1_eV": {"r²SCAN": -0.56, "HSE06": -0.44, "DD-PBE0": -0.92, "HISS": -0.97, "HSE06, relaxed": -0.47}, "its_sum_with_the_neutral_vacancy's_eV": {"r²SCAN": 3.17, "HSE06": 3.2, "DD-PBE0": 2.81, "HISS": 3.1, "HSE06, relaxed": 3.17}, "that_sum_over_the_searched_form_at_−1_eV": {"r²SCAN": -1.25, "HSE06": -1.22, "DD-PBE0": -1.23, "HISS": -1.29, "HSE06, relaxed": -1.22}, "level_(+1/−1)_with_that_sum,_from_the_conduction_edge_eV": {"r²SCAN": 0.24, "HSE06": 0.09, "DD-PBE0": -0.34, "HISS": -0.24, "HSE06, relaxed": 0.06}}, "notes": ["At charge +1, this is the form into which it settled while its hops were searched, 0.26 eV under the first search's lowest in r²SCAN. ", "At charge +1, the film doesn't go back once the defect is undone, but in r²SCAN stays 0.58 eV over where it began.", "At charge −1, the film doesn't go back once the defect is undone, but in r²SCAN stays 0.43 eV over where it began.", "In r²SCAN, HSE06, DD-PBE0, HISS and relaxed HSE06 it's a shallow donor here, unless the ion can leave its site behind, and this form at −1 is at most metastable."], "note_on_the_runs": "A run of rough relaxations has up to four, with the time of all and the steps of the longest.", "run_times": ["rough r²SCAN relaxations of a search, in our DFT code, 49 runs (180 atoms): 121 to 3,312 s each on 4 vCPUs (AMD EPYC, Intel Xeon).", "relaxations with a learned potential, and not DFT (180 atoms): 7 s on one shared H100.", "r²SCAN relaxation and single point, in our DFT code, 7 runs (180 atoms): 210 to 559 s each on 8 vCPUs (AMD EPYC, AMD EPYC 9755, Intel Xeon).", "single points in HSE06, DD-PBE0, HISS, with the search for lower states, in our DFT code, 4 runs (180 atoms): 40 to 47 s each on one H100.", "HSE06 relaxation and single point, in our DFT code, 4 runs (180 atoms): 22 to 25 s each on one H100.", "r²SCAN force constants by finite differences, in our DFT code, 4 runs (180 atoms): 270 to 826 s each on 8 vCPUs (AMD EPYC, AMD EPYC 9755, Intel Xeon).", "the molecule Cl₂ in each method, with its modes, in our DFT code (2 atoms): 572 s on 8 vCPUs (Intel Xeon).", "the molecule O₂ in each method, in our DFT code (2 atoms): 44 s on one H200.", "rough r²SCAN relaxations of a search, in our DFT code (180 atoms): 43 s on 8 vCPUs (AMD EPYC).", "single points in r²SCAN, HSE06, DD-PBE0, HISS, with the search for lower states, in our DFT code (180 atoms): 136 s on one H100.", "single points in HSE06, with the search for lower states, in our DFT code (180 atoms): 40 s on one H100."]}